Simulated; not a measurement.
{"formula": "La", "space_group": "P6_3/mmc", "property": "the elastic constants, and the bulk, shear and Young's moduli, in HSE06", "method": {"name": "small strains in HSE06, starting from the crystal as relaxed in HSE06", "program": "dft", "run_in": "HSE06", "as_run": ["The DFT code strained the relaxed crystal in HSE06. Its stresses are corrected for a coarse k-mesh by runs of r²SCAN. r²SCAN has next to no gap there, so a second coarse mesh checks that correction."], "in_general": "The crystal is relaxed in HSE06, with D3 dispersion if its ground state is in HSE06+D3 or has layers, chains or molecules, and strained slightly along each independent direction, in its magnetic order. Each cell's atoms are relaxed on a coarse k-mesh, and r²SCAN's change of stress on a fine one corrects for that, except in magnetic, correlated or nearly gapless insulators. The moduli are Hill's means at 0 K. The DFT code relaxes the crystal and each strained cell's atoms, and gives the stresses. Our own scripts combine them and fit the constants."}, "structure": {"cell": {"a": 3.814, "c": 12.269}, "sites": [["La", "2a", 0, 0, 0], ["La", "2c", "1/3", "2/3", 0.25]], "relaxed_in": "HSE06", "starting_structure": "a measured one from the Crystallography Open Database"}, "values": {"bulk_modulus_in_HSE06_in_GPa": 25, "shear_modulus_in_HSE06_in_GPa": 14, "Young's_modulus_in_HSE06_in_GPa": 36}, "notes_on_the_results": {"notes": ["The DFT code strained the relaxed crystal in HSE06. Its stresses are corrected for a coarse k-mesh by runs of r²SCAN. r²SCAN has next to no gap there, so a second coarse mesh checks that correction.", "Elastic constants in GPa (atoms relaxed under strains of about 2%, x along a and y in the plane of a and b): C₁₁ = 46.3, C₁₂ = 18.3, C₁₃ = 11.7, C₃₃ = 48.6, C₄₄ = 13.0.", "A polycrystal, by Hill's mean: bulk modulus 24.9 GPa, shear modulus 14.5 GPa, Young's modulus 36.4 GPa, Poisson's ratio 0.26.", "With 243 k-points on the coarse mesh in place of 192, the bulk and shear moduli are 25.2 and 14.3 GPa, and single strains' stiffnesses move by up to 4%.", "Held at HSE06's lattice and not its own, and with its atoms relaxed, r²SCAN gives a bulk modulus of 21.4 GPa and a shear modulus of 11.8 GPa."], "on_the_method": {"caveats": ["With 243 k-points on the coarse mesh in place of 192, the bulk and shear moduli are 25.2 and 14.3 GPa, and single strains' stiffnesses move by up to 4%."]}}, "run_times": {"this_calculation": ["r²SCAN relaxation in a fixed cell for the elastic constants, 5 runs (4 atoms, 2,166 k-points): from 5 s (1 step) to 50 s (4 steps) on 16 vCPUs, summing to 1.9 min.", "HSE06 relaxation in a fixed cell for the elastic constants, 4 runs (4 atoms, 192 k-points): from 31 s (1 step) to 7.1 min (3 steps) on 16 vCPUs, summing to 12 min.", "r²SCAN single point for the elastic constants, 10 runs (4 atoms): from 2 s (192 k-points) to 10 s (243 k-points) on 4 vCPUs (AMD EPYC), summing to 64 s.", "r²SCAN single point for the elastic constants, 2 runs (4 atoms, 2,166 k-points): 10 to 13 s each on 16 vCPUs (AMD EPYC).", "HSE06 single point for the elastic constants, 4 runs (4 atoms, 243 k-points): 58 s to 3.0 min each on 16 vCPUs, summing to 7.0 min.", "Together these used 5.8 vCPU-hours."]}}